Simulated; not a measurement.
{"material": "amorphous SiO₂/largely crystalline HfO₂ with an oxide layer of 75% Al and 25% Ho", "family": "dipole layers between amorphous silica and largely crystalline hafnia", "design": {"dopant": "Al", "codopant": "Ho", "share": 25}, "added_cations_1e14_per_cm2": {"Al": 5.44, "Ho": 1.81}, "method": "Learned potentials made this structure. NEP89 quenched the two films, and PET-MAD relaxed them, and then, with every mass set to 25 u, melted the middle of the stack at 5000 K, held it at 3200 K for 4.5 ps, cooled it to 1400 K in 9 ps and then to 100 K, and relaxed it. r²SCAN in our DFT code at 500 eV (PAW, Γ point, dipole correction) then relaxed it for up to 12 steps, towards 0.12 eV/Å. Atoms tagged 0 stayed where the potentials put them, and those tagged 2 moved as one body. The undoped stacks' and crystalline oxides' values were calculated beforehand in our DFT code, with the same PAW files. A threshold shift is the vacuum step of a blank, which is the same stack with a layer of HfO₂, less this stack's. The learned potential is poor for open 4f shells, so it melted Y in place of Ho, and only the DFT relaxation tells the two apart. There Ho is trivalent, with its 4f electrons held in the core, so their levels are left out of the gap.", "check_against_measurements": "This method missed its check: for six elements, differences between mean shifts were 0.32 V off, where 0.25 was allowed and predicting no change gives 0.44. That supports a large change's direction, and not its size. The other quantities are unchecked. Measured with Al alone, in other stacks: +40 mV for each 10¹⁴/cm² (Suarez-Segovia et al., IEEE Electron Device Letters), and +0.12 V for 0.56 nm of its oxide (Zheng et al., IEEE Transactions on Electron Devices, 2022). No measured shift was compared for Ho.", "limits": "There is no silicon channel, gate metal or fixed charge, and the layer was put at the interface by hand. The potentials have no explicit long-range electrostatics. PET-MAD's energies favour large dipoles more than r²SCAN's do, so it probably exaggerates differences between layers. The slab's free faces can set its gap. The melt's height is fixed by an assumed volume for each oxide, which the added thickness mostly repeats.", "note": "This is one small glass. Its step scatters from glass to glass by 0.6 to 1.2 V, depending on the layer, so only the mean of many is a prediction. A state's shares are as our DFT code divides it among the atoms, and another division would give other shares.", "caution": "Some of these results are doubtful; see the notes after them.", "zero_of_the_shifts": "The blank only adds HfO₂ to HfO₂, which should shift nothing, yet its vacuum step lies 0.26 ± 0.05 V from that of the stack with no layer, for an unknown cause. So the zero of these shifts is unsure by about that much, and those from the blank were mostly more negative than the measured ones.", "threshold_shift_of_all_cells_V": {"mean": 0.084, "standard_error": 0.072, "cells": 127, "mean_from_the_stack_with_no_layer": 0.348}, "r2SCAN": {"vacuum_step_hafnia_less_silica_eV": -0.516, "slab_gap_eV": 3.552, "highest_filled_state_shares": {"Si": 0.0, "O": 0.96, "Hf": 0.04, "Ho": 0.0, "Al": 0.0}, "lowest_empty_state_shares": {"Si": 0.0, "O": 0.51, "Hf": 0.46, "Ho": 0.01, "Al": 0.02}, "threshold_shift_V": -1.028, "largest_force_left_eV_per_angstrom": 0.108, "dopants": {"Al": {"effective_coordination_number": 4.14, "oxygen_bond_angstrom": 1.777, "share_of_its_oxygens_on_Si": 0.33, "share_of_its_oxygens_on_Hf": 0.57}, "Ho": {"effective_coordination_number": 5.21, "oxygen_bond_angstrom": 2.271, "share_of_its_oxygens_on_Si": 0.2, "share_of_its_oxygens_on_Hf": 0.7}}, "Si_O_Si_bridges": 43, "oxygens_on_one_Si": 11, "O_O_bonds": 0}, "structure_from_the_learned_potentials": {"cell_angstrom": [10.5, 10.5, 29.0], "elements": "Si O Si Si Si O O O O Si O O Si O O O O O Si O O Si O O Si Si O Si O Si O O O O Si O O Si O Si O O O Si Si O Si Si Si O Si O O O Si O O O O O O O O Si O O O O O Si O O Hf O Hf O O O O O O Hf O O O Hf Hf O Hf O O Hf Hf Hf O O Hf O Hf O O Hf Hf Hf O Hf O O O Hf O O Hf Hf Hf O O O O O O Hf O O Hf O O O O O O O O O O Hf O O Hf Hf O O O O O O O O O Ho O Al O O Al O Al Ho Al O O O Al Al", "tags": "00001001110001000001110011011001110110111000011011000011100110111100100022121212221221212222211121112112212222112212212112211122222111111211111111111111111111111111", "positions_angstrom": [[8.664, 9.329, 6.477], [10.185, 8.838, 6.416], [7.684, 6.596, 6.33], [7.259, 2.282, 8.756], [8.856, 8.442, 11.5], [2.057, 10.131, 6.398], [5.978, 1.662, 7.962], [2.764, 5.385, 11.239], [3.619, 8.058, 12.184], [2.75, 2.357, 9.371], [9.453, 3.037, 5.483], [3.985, 9.291, 7.873], [4.941, 5.082, 6.503], [10.307, 0.123, 9.698], [10.035, 4.465, 7.732], [1.264, 8.725, 8.462], [8.048, 9.364, 7.997], [1.68, 3.224, 8.529], [7.469, 8.053, 8.797], [3.668, 0.261, 12.428], [3.789, 7.246, 9.868], [0.948, 1.382, 15.096], [6.226, 5.941, 5.987], [8.746, 0.332, 5.867], [5.236, 4.338, 9.413], [3.99, 6.438, 11.308], [8.416, 2.32, 7.641], [9.235, 0.764, 10.752], [4.116, 3.191, 9.604], [5.539, 1.998, 6.416], [4.389, 0.881, 6.146], [0.867, 6.441, 12.614], [10.298, 8.233, 10.74], [7.985, 1.501, 10.017], [3.386, 0.126, 7.188], [2.101, 2.042, 10.841], [0.449, 5.063, 10.153], [2.026, 5.938, 6.351], [8.676, 10.068, 11.716], [3.463, 9.561, 11.448], [6.725, 3.691, 9.344], [6.88, 1.986, 5.494], [7.811, 8.13, 5.729], [4.512, 8.522, 9.174], [0.859, 4.606, 8.646], [10.097, 1.772, 11.74], [1.12, 2.294, 12.1], [1.22, 8.806, 6.84], [1.202, 5.253, 11.591], [5.291, 5.278, 10.773], [9.922, 4.499, 6.103], [8.8, 5.603, 5.708], [1.813, 5.718, 7.952], [5.887, 7.891, 8.656], [9.616, 8.81, 16.502], [0.93, 3.868, 12.418], [6.936, 1.881, 15.355], [4.932, 5.23, 8.107], [3.539, 5.602, 5.885], [1.999, 9.605, 10.783], [1.386, 2.243, 16.385], [0.9, 5.006, 5.587], [4.644, 9.633, 10.341], [0.716, 9.266, 9.883], [7.781, 7.996, 10.366], [8.61, 7.652, 12.866], [4.967, 3.49, 6.192], [1.839, 7.519, 6.098], [1.734, 1.716, 13.552], [8.409, 1.913, 6.07], [7.998, 6.759, 7.945], [3.024, 1.074, 8.431], [6.134, 5.374, 21.991], [7.246, 3.624, 21.7], [2.26, 5.852, 17.847], [9.967, 0.122, 21.503], [4.038, 9.403, 14.596], [7.576, 1.875, 23.514], [6.659, 6.79, 17.878], [4.768, 1.872, 23.466], [9.966, 3.617, 21.499], [3.47, 0.122, 23.09], [4.138, 5.919, 17.334], [1.998, 0.121, 21.698], [7.248, 0.127, 21.701], [9.889, 0.004, 19.301], [0.882, 1.872, 21.98], [1.012, 5.868, 19.49], [0.884, 8.872, 21.982], [2.326, 8.873, 23.512], [2.325, 1.874, 23.506], [8.722, 3.622, 23.088], [0.884, 5.37, 21.981], [2.107, 1.972, 18.265], [5.994, 1.944, 19.734], [8.685, 3.511, 16.498], [6.135, 8.876, 21.989], [8.787, 5.433, 18.732], [10.024, 7.216, 19.429], [9.691, 7.401, 17.381], [4.718, 0.125, 21.506], [3.042, 9.121, 16.54], [0.895, 6.692, 14.578], [8.721, 0.124, 23.089], [7.578, 5.373, 23.517], [4.788, 0.332, 19.303], [10.02, 1.873, 23.459], [4.768, 5.373, 23.465], [1.996, 7.122, 21.699], [6.132, 1.875, 21.99], [8.525, 8.838, 19.283], [6.338, 3.863, 17.991], [3.47, 7.121, 23.091], [3.468, 3.622, 23.09], [6.853, 8.742, 18.165], [9.965, 7.121, 21.499], [4.768, 8.872, 23.462], [4.412, 1.392, 14.994], [2.325, 5.372, 23.511], [8.616, 1.364, 18.639], [4.99, 8.797, 16.98], [8.724, 7.122, 23.09], [7.578, 8.878, 23.516], [0.758, 1.527, 19.594], [4.728, 3.594, 19.438], [2.786, 7.222, 14.899], [4.717, 7.122, 21.506], [10.02, 5.37, 23.456], [4.717, 3.622, 21.507], [1.997, 3.624, 21.694], [10.02, 8.867, 23.458], [0.918, 5.508, 16.371], [0.596, 8.847, 19.868], [3.539, 1.879, 19.718], [9.922, 1.548, 14.695], [5.675, 6.138, 16.11], [10.36, 9.971, 17.344], [7.246, 7.126, 21.706], [7.342, 2.167, 17.475], [9.339, 5.388, 16.676], [6.172, 0.399, 17.621], [7.78, 6.166, 15.637], [3.17, 0.195, 17.887], [5.474, 4.383, 15.268], [7.508, 4.992, 13.035], [2.122, 7.823, 17.602], [1.862, 10.493, 15.228], [10.359, 8.289, 15.133], [9.743, 5.341, 14.502], [8.533, 3.132, 14.311], [5.833, 5.247, 19.971], [8.28, 6.281, 13.895], [5.689, 3.069, 12.946], [5.747, 7.553, 14.701], [7.054, 5.334, 18.778], [4.668, 6.112, 12.841], [5.846, 4.744, 12.56], [6.006, 10.091, 15.41], [4.188, 7.677, 13.881], [2.921, 3.868, 18.422], [5.78, 9.126, 19.783], [8.001, 9.191, 16.355], [3.24, 0.472, 14.074], [5.436, 2.752, 14.632]]}, "structure_after_r2SCAN": {"cell_angstrom": [10.5, 10.5, 29.0], "elements": "Si O Si Si Si O O O O Si O O Si O O O O O Si O O Si O O Si Si O Si O Si O O O O Si O O Si O Si O O O Si Si O Si Si Si O Si O O O Si O O O O O O O O Si O O O O O Si O O Hf O Hf O O O O O O Hf O O O Hf Hf O Hf O O Hf Hf Hf O O Hf O Hf O O Hf Hf Hf O Hf O O O Hf O O Hf Hf Hf O O O O O O Hf O O Hf O O O O O O O O O O Hf O O Hf Hf O O O O O O O O O Ho O Al O O Al O Al Ho Al O O O Al Al", "tags": "00001001110001000001110011011001110110111000011011000011100110111100100022121212221221212222211121112112212222112212212112211122222111111211111111111111111111111111", "positions_angstrom": [[8.664, 9.329, 6.477], [10.185, 8.838, 6.416], [7.684, 6.596, 6.33], [7.259, 2.282, 8.756], [8.858, 8.471, 11.473], [2.057, 10.131, 6.398], [5.978, 1.662, 7.962], [2.713, 5.425, 11.227], [3.53, 8.143, 12.146], [2.764, 2.371, 9.357], [9.453, 3.037, 5.483], [3.985, 9.291, 7.873], [4.941, 5.082, 6.503], [10.272, 0.133, 9.632], [10.035, 4.465, 7.732], [1.264, 8.725, 8.462], [8.048, 9.364, 7.997], [1.68, 3.224, 8.529], [7.469, 8.053, 8.797], [3.654, 0.37, 12.34], [3.741, 7.27, 9.838], [0.848, 1.512, 14.98], [6.226, 5.941, 5.987], [8.746, 0.332, 5.867], [5.241, 4.35, 9.42], [3.933, 6.485, 11.281], [8.416, 2.32, 7.641], [9.223, 0.778, 10.705], [4.131, 3.191, 9.582], [5.539, 1.998, 6.416], [4.389, 0.881, 6.146], [0.797, 6.518, 12.547], [10.3, 8.263, 10.718], [7.942, 1.481, 10.005], [3.386, 0.126, 7.188], [2.093, 2.098, 10.814], [0.412, 5.086, 10.128], [2.026, 5.938, 6.351], [8.694, 10.09, 11.685], [3.439, 9.636, 11.405], [6.73, 3.701, 9.333], [6.88, 1.986, 5.494], [7.811, 8.13, 5.729], [4.512, 8.522, 9.174], [0.859, 4.606, 8.646], [10.076, 1.823, 11.632], [1.066, 2.368, 12.021], [1.22, 8.806, 6.84], [1.15, 5.305, 11.567], [5.24, 5.32, 10.751], [9.922, 4.499, 6.103], [8.8, 5.603, 5.708], [1.813, 5.718, 7.952], [5.887, 7.891, 8.656], [9.462, 9.083, 16.288], [0.857, 3.926, 12.387], [6.804, 2.161, 15.255], [4.932, 5.23, 8.107], [3.539, 5.602, 5.885], [1.98, 9.698, 10.734], [1.301, 2.46, 16.189], [0.9, 5.006, 5.587], [4.651, 9.639, 10.33], [0.702, 9.302, 9.856], [7.778, 8.012, 10.357], [8.57, 7.673, 12.82], [4.967, 3.49, 6.192], [1.839, 7.519, 6.098], [1.675, 1.784, 13.453], [8.409, 1.913, 6.07], [7.998, 6.759, 7.945], [3.024, 1.074, 8.431], [5.98, 5.785, 21.763], [7.092, 4.035, 21.473], [2.133, 6.152, 17.737], [9.813, 0.532, 21.275], [3.929, 9.538, 14.504], [7.422, 2.286, 23.287], [6.577, 7.135, 17.726], [4.613, 2.282, 23.239], [9.812, 4.028, 21.271], [3.316, 0.532, 22.862], [4.072, 6.134, 17.381], [1.843, 0.531, 21.47], [7.093, 0.537, 21.474], [9.752, 0.354, 19.098], [0.728, 2.282, 21.752], [0.887, 6.195, 19.346], [0.73, 9.282, 21.755], [2.171, 9.283, 23.285], [2.171, 2.285, 23.278], [8.568, 4.032, 22.86], [0.73, 5.781, 21.753], [1.981, 2.275, 18.096], [5.869, 2.409, 19.355], [8.644, 3.679, 16.459], [5.981, 9.286, 21.761], [8.692, 5.744, 18.63], [9.944, 7.616, 19.217], [9.526, 7.681, 17.178], [4.564, 0.535, 21.279], [2.928, 9.372, 16.451], [0.748, 6.896, 14.486], [8.567, 0.534, 22.862], [7.424, 5.783, 23.289], [4.659, 0.688, 19.078], [9.865, 2.283, 23.232], [4.614, 5.784, 23.238], [1.842, 7.532, 21.471], [5.977, 2.285, 21.762], [8.421, 9.178, 19.113], [6.228, 4.356, 17.694], [3.316, 7.531, 22.863], [3.314, 4.032, 22.862], [6.739, 9.059, 18.005], [9.81, 7.531, 21.271], [4.614, 9.282, 23.235], [4.292, 1.522, 14.912], [2.171, 5.782, 23.284], [8.432, 1.676, 18.524], [4.852, 9.148, 16.913], [8.57, 7.532, 22.863], [7.424, 9.288, 23.289], [0.598, 1.898, 19.381], [4.553, 4.039, 19.182], [2.639, 7.356, 14.835], [4.563, 7.532, 21.278], [9.866, 5.78, 23.228], [4.563, 4.032, 21.28], [1.843, 4.034, 21.467], [9.866, 9.277, 23.231], [0.788, 5.756, 16.294], [0.5, 9.238, 19.645], [3.448, 2.261, 19.501], [9.83, 1.664, 14.55], [5.572, 6.174, 16.065], [10.174, 10.274, 17.13], [7.092, 7.536, 21.478], [7.141, 2.5, 17.415], [9.245, 5.579, 16.627], [6.059, 0.704, 17.44], [7.64, 6.189, 15.554], [3.016, 0.476, 17.767], [5.184, 4.538, 15.041], [7.397, 5.006, 13.02], [1.944, 8.108, 17.494], [1.758, 10.634, 15.14], [10.239, 8.55, 14.946], [9.653, 5.476, 14.441], [8.494, 3.295, 14.328], [5.702, 5.622, 19.767], [8.165, 6.325, 13.831], [5.457, 3.13, 12.789], [5.579, 7.636, 14.742], [6.968, 5.713, 18.646], [4.615, 6.229, 12.797], [5.718, 4.808, 12.567], [5.861, 10.352, 15.326], [4.071, 7.786, 13.857], [2.692, 4.172, 18.229], [5.671, 9.516, 19.605], [7.844, 9.449, 16.147], [3.142, 0.596, 13.958], [5.281, 2.889, 14.484]]}, "notes_on_the_results": {"known_limit": "Where our DFT code holds a lanthanide's 4f shell in the core, it uses pslibrary's PAW files with an added f projector. That projector was set by agreement with VASP, so a repeat in VASP isn't wholly independent. "}, "run_times": ["melt and quench of 2 cells with the learned potential PET-MAD, 64 runs (164 atoms): 3,241 to 6,886 s each on 4 vCPUs (AMD EPYC, Intel Xeon).", "r²SCAN relaxation in our DFT code, 128 runs (164 atoms): 120 to 968 s each on 16 vCPUs (AMD EPYC, Intel Xeon).", "HSE06 single point in our DFT code, 4 runs (164 atoms): 566 to 756 s each on 16 vCPUs (AMD EPYC, Intel Xeon)."]}